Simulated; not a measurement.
{"formula": "BaYFe4O7", "space_group": "C2", "property": "electric field gradients and quadrupole couplings", "method": {"name": "r²SCAN+U (U = 2.5 eV on Fe)", "program": "dft", "known_error": "In our tests on 74 crystals, none a known magnet or with a U, 83 quadrupole couplings lay typically 10% from the measured ones, but small ones can be far off, and in four salts with nearly degenerate d orbitals Fe's Mössbauer splittings were mostly 1.6 to 3 times too large."}, "notes": ["The gradients are for atoms at rest. Vzz is the tensor's principal value of largest size. A coupling is the size of eQVzz/h, for the isotope's tabulated quadrupole moment Q (Stone, IAEA, INDC(NDS)-0833, 2021). A site's number counts its element's sites in the structure's order.", "The gradients are those of the magnetic state, whose order, uneven filling of the orbitals or slight distortion can give a site a gradient or an asymmetry that the structure's symmetry forbids. Where it makes a site's atoms differ, the largest is given. An NQR line leaves out the hyperfine field of that order, which would split it.", "The remaining notes are on the crystal's structure and ground state.", "In our tests on oxides, the gap in r²SCAN with a U missed measured ones by 0.5 eV on average, and was about as often too wide as too narrow.", "r²SCAN+U can choose the wrong magnetic order, or give one to a crystal that really has none.", "With a U, an order of the d orbitals can distort a crystal far more than it really does."], "caution": "Some of these results are doubtful; see the notes after them.", "structure": {"cell": {"a": 8.54, "b": 9.407, "c": 6.028, "beta": 132.32}, "sites": [["Ba", "2a", 0, 0, 0], ["Y", "2b", 0, 0.2525, 0.5], ["Fe", "4c", 0.0235, 0.6464, 0.7466], ["Fe", "4c", 0.2449, 0.3888, 0.2599], ["O", "2a", 0, 0.5218, 0], ["O", "2b", 0, 0.0151, 0.5], ["O", "2b", 0, 0.4977, 0.5], ["O", "4c", 0.1965, 0.7781, 0.4074], ["O", "4c", 0.2011, 0.2292, 0.0033]], "relaxed_in": "r²SCAN+U (U = 2.5 eV on Fe)", "starting_structure": "a calculated one from the Materials Project"}, "values": {"sites": {"Ba": {"Vzz_1e21_V_per_m2": -9.84, "asymmetry": 0.77, "isotope": "137Ba", "quadrupole_coupling_size_MHz": 56.2, "highest_NQR_line_MHz": 30.8}, "Y": {"Vzz_1e21_V_per_m2": 2.47, "asymmetry": 0.1}, "Fe1": {"Vzz_1e21_V_per_m2": 4.2, "asymmetry": 0.71}, "Fe2": {"Vzz_1e21_V_per_m2": -14.4, "asymmetry": 0.4}, "O1": {"Vzz_1e21_V_per_m2": -0.43, "asymmetry": 0.87, "Vzz_axis": "at 51° to its shortest bond (to Fe)", "isotope": "17O", "quadrupole_coupling_size_MHz": 0.264, "highest_NQR_line_MHz": 0.071}, "O2": {"Vzz_1e21_V_per_m2": 2.74, "asymmetry": 0.23, "Vzz_axis": "at 37° to its shortest bond (to Fe)", "isotope": "17O", "quadrupole_coupling_size_MHz": 1.69, "highest_NQR_line_MHz": 0.503}, "O3": {"Vzz_1e21_V_per_m2": -1.35, "asymmetry": 0.91, "Vzz_axis": "at 83° to its shortest bond (to Fe)", "isotope": "17O", "quadrupole_coupling_size_MHz": 0.836, "highest_NQR_line_MHz": 0.224}, "O4": {"Vzz_1e21_V_per_m2": 2.07, "asymmetry": 0.89, "Vzz_axis": "at 21° to its shortest bond (to Fe)", "isotope": "17O", "quadrupole_coupling_size_MHz": 1.28, "highest_NQR_line_MHz": 0.345}, "O5": {"Vzz_1e21_V_per_m2": -2.87, "asymmetry": 0.61, "Vzz_axis": "at 88° to its shortest bond (to Fe)", "isotope": "17O", "quadrupole_coupling_size_MHz": 1.78, "highest_NQR_line_MHz": 0.501}}}, "ground_state": {"method": "r²SCAN+U", "program": "dft", "energy_above_hull_meV_per_atom": 48, "magnetic_order": "antiferromagnetic"}, "notes_on_the_results": {"notes": ["By Löwdin's projections, O2's p orbital along the axis of Vzz holds 1.70 electrons, and the two across it 1.73 each on average; O4's p orbital along the axis of Vzz holds 1.69 electrons, and the two across it 1.73 each on average; O5's p orbital along the axis of Vzz holds 1.75 electrons, and the two across it 1.70 each on average. These counts move charge from anions to cations, so they compare only between sites with like neighbours, and to about 0.03 electron. In our tests an imbalance of under 0.2 electron followed the gradient poorly.", "Where the asymmetry is near 1, Vzz's sign and axis say little.", "The remaining notes are on the crystal's structure and ground state.", "The crystal's relaxation began in space group I-4 with 13 atoms in the primitive cell, and didn't keep that symmetry.", "The lowest calculated mixture of competing phases rests on the fitted energy of Fe, with which that metal's compounds are usually off by 0.1 eV for each of its atoms, and seldom by over 0.3. Alloys and other metal-rich compounds of Fe are left out in r²SCAN+U, and one of them might lower the mixture.", "The electrons with a U may settle in several states, and this is the lowest that a search found in this cell."]}, "run_times": {"this_property": ["r²SCAN+U single point with electric field gradients (26 atoms, 108 k-points, spin-polarised): 85 s on 16 vCPUs (AMD EPYC).", "r²SCAN+U single point (26 atoms, 108 k-points, spin-polarised): 1.8 min on 16 vCPUs (AMD EPYC).", "Together these used 51 vCPU-minutes."]}}